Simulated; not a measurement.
{"formula": "NiCo4S8", "space_group": "F-43m", "property": "electric field gradients and quadrupole couplings", "method": {"name": "r²SCAN", "program": "dft", "known_error": "In our tests on 74 crystals, none a known magnet or with a U, 83 quadrupole couplings lay typically 10% from the measured ones, but small ones can be far off, and in four salts with nearly degenerate d orbitals Fe's Mössbauer splittings were mostly 1.6 to 3 times too large."}, "notes": ["The gradients are for atoms at rest. Vzz is the tensor's principal value of largest size. A coupling is the size of eQVzz/h, for the isotope's tabulated quadrupole moment Q (Stone, IAEA, INDC(NDS)-0833, 2021). A site's number counts its element's sites in the structure's order.", "The remaining notes are on the crystal's structure and ground state.", "Without a U, r²SCAN can turn an insulating sulfide or selenide with moments into a metal, as r²SCAN did GaV₄S₈ in our tests, though most such metals had no gap in HSE06 either."], "caution": "Some of these results are doubtful; see the notes after them.", "values": {"sites": {"Ni": {"Vzz_1e21_V_per_m2": null}, "Co": {"Vzz_1e21_V_per_m2": -1.48, "asymmetry": 0.0, "Vzz_axis": "along ⟨111⟩", "isotope": "59Co", "quadrupole_coupling_size_MHz": 15.0, "highest_NQR_line_MHz": 3.22}, "S1": {"Vzz_1e21_V_per_m2": 1.49, "asymmetry": 0.07, "isotope": "33S", "quadrupole_coupling_size_MHz": 2.49, "highest_NQR_line_MHz": 1.25}, "S2": {"Vzz_1e21_V_per_m2": -2.86, "asymmetry": 0.0, "isotope": "33S", "quadrupole_coupling_size_MHz": 4.8, "highest_NQR_line_MHz": 2.4}}}, "structure": {"cell": {"a": 9.316}, "sites": [["Ni", "4a", 0, 0, 0], ["Co", "16e", 0.3782, 0.3782, 0.3782], ["S", "16e", 0.134, 0.134, 0.134], ["S", "16e", 0.6146, 0.6146, 0.6146]], "relaxed_in": "r²SCAN", "starting_structure": "a calculated one from the Alexandria database"}, "ground_state": {"method": "r²SCAN", "program": "dft", "energy_above_hull_meV_per_atom": 52, "magnetic_order": "antiferromagnetic", "kind_of_order_is_decided_in_this_method": false}, "notes_on_the_results": {"notes": ["In 10²¹ V/m², Vzz comes out as +0.02 (asymmetry 0.00) at Ni. That isn't given as a value, since it changes much with the k-points.", "Among the atoms of Co, Vzz lies along 4 different directions.", "By Löwdin's projections, Co's d orbitals hold 7.76 electrons, and dxy + dx²−y² − (dxz + dyz)/2 − dz² is −0.02, with z along the axis of Vzz. These counts move charge from anions to cations, so they compare only between sites with like neighbours, and to about 0.03 electron. A positive imbalance makes Vzz more positive, but uneven p orbitals, which aren't counted, often outweigh it.", "At S1 and S2, a coarser mesh of k-points may change the gradient by up to a quarter, or by 0.04 × 10²¹ V/m² where it is small.", "The gradients are those of the magnetic state, whose order, uneven filling of the orbitals or slight distortion can give a site a gradient or an asymmetry that the structure's symmetry forbids. Where it makes a site's atoms differ, the largest is given. Vzz runs from +1.35 to +1.49 at S1 and from −2.86 to −2.64 at S2. An NQR line leaves out the hyperfine field of that order, which would split it.", "The remaining notes are on the crystal's structure and ground state.", "The magnetic order is undecided, since the lowest states are too close to rank with confidence. Only some starts reach its moments, and DFT often gives such a metal moments that the real one lacks, so this one's may not be real."]}, "run_times": {"this_property": ["r²SCAN single point with electric field gradients, 2 runs (26 atoms, spin-polarised): 98 s (196 k-points) and 2.0 min (256 k-points) on 16 vCPUs (AMD EPYC).", "r²SCAN single point (26 atoms, 256 k-points, spin-polarised): 2.0 min on 16 vCPUs (AMD EPYC).", "Together these used 90 vCPU-minutes."]}}